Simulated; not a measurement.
{"formula": "Rb3(SeO4)F", "space_group": "P-43m", "property": "band gap", "method": {"name": "HSE06, without phonons or spin–orbit coupling, but for the values that name the coupling", "program": "dft"}, "values": {"band_gap_eV": 6.02, "gap_type": "direct", "valence_top_at": "Γ", "conduction_bottom_at": "Γ", "least_direct_gap_eV": 6.02, "band_gap_with_spin_orbit_eV": 6.02}, "structure": {"cell": {"a": 5.76}, "sites": [["Rb", "3c", 0, 0.5, 0.5], ["Se", "1a", 0, 0, 0], ["O", "4e", 0.1653, 0.1653, 0.1653], ["F", "1b", 0.5, 0.5, 0.5]], "relaxed_in": "r²SCAN", "starting_structure": "a calculated one, made by putting other elements into a structure from the Materials Project or the Crystallography Open Database and relaxing it with the learned potential PET-OMat"}, "ground_state": {"method": "r²SCAN", "program": "dft", "energy_above_hull_meV_per_atom": 22, "band_gap_eV": 4.82, "magnetic_order": "none"}, "notes_on_the_results": {"notes": ["Spin–orbit coupling doesn't change the gap in r²SCAN on this structure, and so is taken not to change HSE06's."], "on_the_method": {"known_error": "In our tests on 19 crystals other than halides to which it gave over 6 eV, HSE06 missed the measured gap, mostly an edge of absorption, by 0.65 eV on average, and was usually too narrow."}}, "run_times": {"this_property": ["HSE06 single point (9 atoms, 32 k-points): 10 s on 16 vCPUs (Intel Xeon).", "r²SCAN+SOC single point with band energies (9 atoms, 54 k-points, with a search for the band edges over many further k-points): 14 s on 16 vCPUs (Intel Xeon).", "Together these used 6.4 vCPU-minutes.", "Of these, the runs added for a study of the band edges with spin–orbit coupling (methods run: r²SCAN+SOC) used 3.7 vCPU-minutes.", "A calculation may also rest on runs that weren't added for it."]}}